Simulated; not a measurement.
{"step": "CCCC* → CCC* + C*", "face": "Rh(211)", "about": "Part of a survey of atoms and small clusters of C, B, Si and P, some with N or O, which a precursor or co-reactant might leave in the thermal atomic layer deposition of Rh on itself. The slab was cut from the crystal at rev-vdW-DF2's lattice (a = 3.811 Å), and is 8.4 Å thick, with its lowest 50% of atoms held. It has (111) terraces three atoms wide, between (100) steps. In rev-vdW-DF2's tests of this slab with Cl, CO and an adatom, a finer k-mesh than the energies' moved an energy of adsorption by up to 0.02 eV (1.3%), a wider cell (where the site was the same) by 0.006 eV (0.4%), and more held layers by 0.03 eV (1.7%), where the percentages are of those energies' mean size. The clean slab has no moment in rev-vdW-DF2, but r²SCAN+rVV10 has a magnetic state that is 2 meV an atom lower, which isn't used.", "method": "Plane-wave PAW DFT in our DFT code. rev-vdW-DF2 made the structures and vibrations, from starts that learned potentials proposed, and r²SCAN+rVV10, optB88-vdW and RPBE are single points on those structures. optB88-vdW is close kin to rev-vdW-DF2, so their agreement shows little, and RPBE has no dispersion, so it binds large fragments too weakly. A star marks what is adsorbed. Each fragment is alone in its cell on a clean face, where a film that grows is crowded and rough. Energies are electronic, with no zero-point energy unless they say so. The slab is Rh72, with its lowest 36 atoms held, in a cell of 1.07 nm² by 22.5 Å, with a dipole correction. Its k-mesh is 2×2 shifted for structures and 3×3 for energies, which are extrapolated from a Gaussian smearing of 0.2 eV. Each energy had a search for lower electronic states. rev-vdW-DF2's also tested for a magnet, and the other methods have spin only where it found one. Wavenumbers are with the slab held still, so by the reduced mass the stretch of a bond to one of its atoms is too low, by up to about half where that atom is much the lighter. Reactants and products are each at their lowest found, and apart, from runs that aren't among those timed here. Atoms count as bonded within 1.22 times the sum of their covalent radii plus 0.1 Å, and hollows of different stacking aren't told apart.", "search": "The learned potential PET-MAD began 18 scans and 40 guesses with the bonds half made, and refined the lowest, which it also tried at 24 other places. Another learned potential climbed from 32 copies of the lowest tops. DFT tried 3 of the lowest paths, and a lower one may exist. Moves between sites and conformers are taken to be faster than the step. One calculator jumped between all these structures, which is the likely cause of any warning on its trajectory's energy.", "known_errors": ["Against 15 barriers of small molecules on Ru, Rh, Ir and NiAl, derived from measurements (three are those of functionals that match molecular beams, one of them RPBE), the mean absolute error was 0.41 eV (46% of the mean size) in rev-vdW-DF2, 0.50 (55%) in r²SCAN+rVV10, 0.35 (39%) in optB88-vdW and 0.16 (18%) in RPBE. On average rev-vdW-DF2 put the 7 from the gas 0.56 eV (77%) too low, the 5 splittings on the surface 0.29 eV (31%) too low and the 3 recombinations 0.28 eV (22%) too high. In rev-vdW-DF2, 29 differences between them of over 0.2 eV (0.87 on average) were 58% off, and 86% had the right sign. So rev-vdW-DF2 missed our pass mark (0.2 eV and 25%, with differences under 50% off and 85% right in sign). RPBE met it. Trends between faces are barely tested. No measured case had a halogen, a precursor or a large ligand, or was on Mo or a silicide.", "No measured case had B, Si, P, a bare cluster or a C–C scission, and the error in an energy of formation grows with each atom.", "A random 162 steps were searched again on PET-MAD alone, about three times as hard and from another seed. In rev-vdW-DF2 its top was over 0.1 eV lower (about 14% of a typical barrier) in 24, and that much higher in 11. Only 10 of the lower ones were converged saddles that lead to the products, and those were at most 0.5 eV lower.", "As a test of the program alone, VASP made r²SCAN+rVV10 single points on the same structures for 1099 steps of smaller fragments without spin. Its barriers differed from our DFT code's by a mean 0.004 eV (0.6% of their mean size), and by at most 0.03."], "outcome": "The top is a saddle that was converged on DFT's forces, with a negative curvature along its mode. DFT relaxations from its two sides gave the structures before and after it. Those could stop at 0.05 eV/Å, so either may be a shelf and no true minimum.", "top_above_the_reactants_eV": {"rev-vdW-DF2": 1.15, "r²SCAN+rVV10": 1.16, "optB88-vdW": 1.16, "RPBE": 1.14, "range": "0.02 eV, 2% of their mean size (0.01 eV without RPBE)"}, "reaction_energy_eV": {"rev-vdW-DF2": -0.3, "r²SCAN+rVV10": -0.45, "optB88-vdW": -0.3, "RPBE": -0.33, "range": "0.15 eV, 43% of their mean size (0.15 eV without RPBE)", "signs": "agree"}, "rates": {"about": "By transition-state theory, at kT/h over the highest in free energy of the top and the two sides, with no tunnelling, diffusion or count of equivalent paths. Where two fragments meet, a constant is per site, and is to be multiplied by both coverages. The adsorbate's atoms vibrate harmonically on a rigid slab, with imaginary modes and those under 50 cm⁻¹ raised to that, which understates the entropy of what is loosely bound.", "°C": [200, 300, 400], "forward": {"rev-vdW-DF2_zero_point_change_to_the_top_eV": -0.06, "rev-vdW-DF2_prefactor_over_the_top_at_300_°C_per_s": "1.3e+13", "log10_rate_constant_per_s": {"rev-vdW-DF2": [1.4, 3.5, 5.0], "r²SCAN+rVV10": [1.4, 3.5, 5.0], "optB88-vdW": [1.3, 3.4, 4.9], "RPBE": [1.5, 3.6, 5.1], "range": [0.2, 0.2, 0.2], "range_without_RPBE": [0.1, 0.1, 0.1]}}, "backward": {"rev-vdW-DF2_zero_point_change_to_the_top_eV": -0.04, "rev-vdW-DF2_prefactor_over_the_top_at_300_°C_per_s": "1.1e+13", "log10_rate_constant_per_s": {"rev-vdW-DF2": [-2.1, 0.6, 2.5], "r²SCAN+rVV10": [-3.6, -0.7, 1.4], "optB88-vdW": [-2.1, 0.6, 2.5], "RPBE": [-2.3, 0.4, 2.3], "range": [1.5, 1.3, 1.1], "range_without_RPBE": [1.5, 1.3, 1.1]}}}, "in_rev-vdW-DF2": {"apart": {"CCCC*": "C to 4 Rh (×2); C to 2 Rh (×2)", "C*": "C to 5 Rh", "CCC*": "C to 3 Rh (×2); C to 2 Rh"}, "along_the_path": {"before": {"eV_against_the_top_on_the_structures_mesh": -1.14, "parting_C3–C4_Å": 1.43, "bonded": "C to 4 Rh (×2); C to 2 Rh (×2)"}, "top": {"eV_against_the_top_on_the_structures_mesh": 0.0, "parting_C3–C4_Å": 2.1, "bonded": "C to 4 Rh (×2); C to 2 Rh; C to 3 Rh"}, "after": {"eV_against_the_top_on_the_structures_mesh": -0.92, "parting_C3–C4_Å": 3.09, "bonded": "C to 2 Rh (×2); C to 3 Rh; C to 5 Rh"}}, "at_the_top": {"bonds_to_the_slab_Å": {"C1–Rh(s)": [1.99, 2.14, 2.17, 2.41], "C2–Rh(s)": [2.04, 2.23], "C3–Rh(s)": [1.92, 2.17, 2.48], "C4–Rh(s)": [1.94, 2.01, 2.03, 2.16]}, "own_bonds_Å": {"C1–C2": 1.41, "C2–C3": 1.4}, "bader_charge_e": -1.16, "bader_charges_e": {"C1": -0.34, "C2": -0.18, "C3": -0.21, "C4": -0.42}, "work_function_eV": {"clean": 5.15, "with_it": 5.29}, "d_band_centre_of_the_bonded_atoms_when_clean_eV": -1.77, "largest_move_of_a_slab_atom_Å": 0.19, "wavenumbers_cm-1": "493i 230 281 302 355 398 425 470 497 577 1027 1284", "structure_Å": "C1 0.00 0.00 0.31; C2 1.26 0.61 0.51; C3 2.54 0.05 0.48; C4 2.19 -1.97 -0.01; Rh(s) 1.61 -0.44 -1.42; Rh(s) -0.53 1.28 -1.36; Rh(s) -1.92 -0.45 0.06; Rh(s) 0.17 -2.12 0.10; Rh(s) 1.90 2.20 -0.59; Rh(s) 4.11 0.43 -0.56; Rh(s) 3.69 -2.15 -1.33; Rh(s) 2.26 -3.90 0.10"}}, "run_times": ["a search for a fragment's poses with the learned potential PET-MAD (76 atoms): 380 s on 16 vCPUs (Intel Xeon).", "a search for a step's saddles with the learned potential PET-MAD (76 atoms): 407 s on 16 vCPUs (Intel Xeon).", "rev-vdW-DF2 search for a saddle and its ends in our DFT code, with the learned potential PET-MAD choosing the steps, 2 runs (76 atoms): 398 to 534 s each on 16 vCPUs (AMD EPYC).", "rev-vdW-DF2 relaxation of a slab in our DFT code (72 atoms): 34 s on 16 vCPUs (AMD EPYC).", "rev-vdW-DF2 single point on a slab in our DFT code, with a search for lower electronic states, 3 runs (72 to 76 atoms): 15 to 449 s each on 16 vCPUs (AMD EPYC, Intel Xeon).", "r²SCAN+rVV10 single point on a slab in our DFT code, with a search for lower electronic states, 2 runs (72 to 76 atoms): 139 to 204 s each on 16 vCPUs (AMD EPYC, Intel Xeon).", "optB88-vdW single point on a slab in our DFT code, with a search for lower electronic states, 2 runs (72 to 76 atoms): 33 to 75 s each on 16 vCPUs (AMD EPYC, Intel Xeon).", "RPBE single point on a slab in our DFT code, with a search for lower electronic states, 2 runs (72 to 76 atoms): 38 to 45 s each on 16 vCPUs (AMD EPYC).", "searches for saddles and their ends with a learned potential, and not DFT (76 atoms): 6 s on one shared H100.", "rev-vdW-DF2 force constants of an adsorbate by finite differences in our DFT code (76 atoms): 454 s on 16 vCPUs (AMD EPYC)."]}